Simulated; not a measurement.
{"formula": "C38H32O4Si4", "space_group": "P-1", "property": "refractive index and optical absorption", "method": {"name": "r²SCAN+rVV10 by independent particles, moved to HSE06's gap, without excitons, local fields, phonons or spin–orbit coupling", "program": "dft", "known_error": "In our tests on three crystals of molecules or rare-gas atoms the refractive index was 6 to 9% too high, partly because their relaxed cells are denser than the measured ones."}, "notes": ["Local fields, which are strong in a molecule or a molecular ion, would lower the index most along its bonds, and can halve the birefringence, though they hardly changed a carbonate's.", "The onsets rest on HSE06's gap, which is too narrow in such crystals, and leave out excitons, which lower a real edge and so take back much of that error, or reverse it. In our two tests, that gap lay 0.3 and 0.4 eV above the measured edge of absorption.", "Coordinates of k are in the reciprocal axes of the conventional cell.", "The remaining notes are on the crystal's structure and ground state.", "In a crystal of molecules, the gap in r²SCAN+rVV10 was typically 35 to 45% narrower than by G₀W₀ in our tests."], "values": {"refractive_index_at_long_wavelengths": 1.82, "electronic_permittivity": 3.29, "refractive_index_at_589_nm": 1.88, "refractive_index_at_589_nm_by_polarisation": {"at 35° from b": 1.69, "at 26° from c": 1.83, "at 28° from a": 2.09}, "birefringence_at_long_wavelengths": 0.331, "birefringence_at_589_nm": 0.404, "abbe_number": 17, "onset_of_direct_absorption_at_1_per_μm_eV": 3.71, "onset_above_band_gap_eV": 0.18, "onset_of_direct_absorption_at_10_per_μm_eV": 3.75, "direct_absorption_at_589_nm_per_μm": 0, "efficiency_of_an_ideal_solar_cell_0.5_μm_thick_by_direct_absorption_percent": 0.5}, "structure": {"cell": {"a": 8.569, "b": 8.6, "c": 10.785, "alpha": 89.5, "beta": 81.22, "gamma": 78.24}, "sites": [["H", "2i", -0.0094, 0.5188, 0.296], ["H", "2i", 0.0253, 0.6945, 0.8936], ["H", "2i", 0.2074, 0.3441, 0.0255], ["H", "2i", 0.2445, 0.5843, 0.1919], ["H", "2i", 0.258, 0.4936, 0.5093], ["H", "2i", 0.2557, 0.0763, 0.4135], ["H", "2i", 0.2776, 0.7765, 0.8101], ["H", "2i", 0.2784, 0.5647, 0.6576], ["H", "2i", 0.2898, 0.9897, 0.1647], ["H", "2i", 0.3756, 0.6382, 0.5203], ["H", "2i", 0.3919, 0.164, 0.5819], ["H", "2i", 0.413, 0.9211, 0.9445], ["H", "2i", 0.4302, 0.7216, 0.3009], ["H", "2i", 0.4749, 0.3706, 0.9197], ["H", "2i", 0.5039, 0.3985, 0.1994], ["H", "2i", 0.5091, 0.1432, 0.3101], ["Si", "2i", 0.0382, 0.0947, 0.6866], ["Si", "2i", 0.0869, 0.7601, 0.5584], ["C", "2i", 0.0108, 0.7978, 0.0779], ["C", "2i", 0.0823, 0.7577, 0.9545], ["C", "2i", 0.0859, 0.882, 0.1551], ["C", "2i", 0.1035, 0.4354, 0.2994], ["C", "2i", 0.1034, 0.293, 0.3632], ["C", "2i", 0.1461, 0.2369, 0.864], ["C", "2i", 0.1972, 0.1872, 0.7372], ["C", "2i", 0.2263, 0.8028, 0.9075], ["C", "2i", 0.231, 0.9245, 0.1067], ["C", "2i", 0.2469, 0.473, 0.2405], ["C", "2i", 0.2452, 0.3057, 0.9282], ["C", "2i", 0.2519, 0.1887, 0.3657], ["C", "2i", 0.2653, 0.5996, 0.5613], ["C", "2i", 0.3011, 0.8857, 0.9827], ["C", "2i", 0.3498, 0.2027, 0.679], ["C", "2i", 0.3926, 0.3684, 0.2448], ["C", "2i", 0.3955, 0.2257, 0.3072], ["C", "2i", 0.3966, 0.3208, 0.8681], ["C", "2i", 0.4503, 0.2682, 0.7443], ["O", "2i", 0.0667, 0.8094, 0.4142], ["O", "2i", 0.1161, 0.9161, 0.6307]], "relaxed_in": "r²SCAN+rVV10", "starting_structure": "a measured one from the Crystallography Open Database"}, "ground_state": {"method": "r²SCAN+rVV10", "program": "dft", "energy_above_hull_meV_per_atom": 150, "magnetic_order": "none"}, "notes_on_the_results": {"notes": ["Every transition is moved up by 0.66 eV, which makes the least direct gap 3.71 eV, as in HSE06. The band gap in HSE06 is 3.54 eV, and without phonons nothing is absorbed between the two.", "The transition across r²SCAN+rVV10's least direct gap, at a point near k = (0.1, −0.03, 0.51), is weak: its Kane energy 2|p|²/m is 0.53 eV, as a mean over polarisations. The first transition at that point whose mean Kane energy is 1 eV or more lies 0.37 eV higher. But absorption is strong just above that gap, so the transition across the least direct gap doesn't describe the edge.", "Some polarisation reaches 1 per μm at 3.71 eV, and at 4.62 eV all of them do, a spread of 0.90 eV. The first polarisation lies at 32° from a and the last at 41° from b, 80° apart. In between, the strongest absorption falls back to 0.47 per μm, at 3.97 eV.", "Up to 11 eV, the mean ε₂, smoothed by 0.1 eV, has peaks of 1.4 at 3.8 eV and 5.8 at 5.9 eV."]}, "run_times": {"this_property": ["HSE06 single point with band energies (78 atoms, 12 k-points, bands at 7 k-points): 34 s on 32 vCPUs (AMD EPYC).", "r²SCAN+rVV10 single point with independent-particle optics (78 atoms, 24 k-points, 12-point k-mesh for the optics, 299 bands, k·p interpolation between the k-points): 39 s on 16 vCPUs (AMD EPYC).", "r²SCAN+rVV10 single point with independent-particle optics (78 atoms, 24 k-points, 1 k-point for the optics, 109 empty bands): 42 s on 16 vCPUs (Intel Xeon).", "Together these used 40 vCPU-minutes."]}}